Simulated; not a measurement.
{"formula": "ZrPdSb", "space_group": "Pnma", "property": "Mössbauer parameters", "of": {"nucleus": "121Sb"}, "method": {"name": "r²SCAN", "program": "dft", "known_error": "In our tests its isomer shifts missed 16 measured ones by 0.5 mm/s on average, and its quadrupole couplings missed 83 measured ones of various elements, three of them Sb's, by 10% in the median."}, "notes": ["The parameters are for atoms at rest. Velocities are for the γ ray of 37.13 keV. The coupling is eQVzz, for the ground level's tabulated quadrupole moment Q of −543 mb (Stone, IAEA, INDC(NDS)-0833, 2021).", "The isomer shift is against InSb, from the density at the nucleus by a straight line that is fitted to the measured shifts of 16 sites. In our tests that line put InSb itself at +0.47 mm/s, and not at zero. How well it ranks similar crystals hasn't been tested.", "Spin–orbit coupling is left out, which can move the gradients at and beside Sb. In our tests it moved some heavy elements' by next to nothing, and Bi's in Bi₂Se₃ by over half."], "values": {"sites": {"Sb": {"isomer_shift_mm_per_s": 2.68, "quadrupole_coupling_mm_per_s": -5.01, "Vzz_1e21_V_per_m2": 11.4, "asymmetry": 0.57, "Vzz_axis": "at 58° to its shortest bond (to Pd)"}}}, "structure": {"cell": {"a": 6.837, "b": 4.339, "c": 7.974}, "sites": [["Zr", "4c", 0.0169, 0.25, 0.1969], ["Pd", "4c", 0.1646, 0.25, 0.5744], ["Sb", "4c", 0.2666, 0.25, 0.8949]], "relaxed_in": "r²SCAN", "starting_structure": "a measured one from the Crystallography Open Database"}, "ground_state": {"method": "r²SCAN", "program": "dft", "energy_above_hull_meV_per_atom": 29, "magnetic_order": "none"}, "notes_on_the_results": {"notes": ["By Löwdin's projections, Sb's valence shell holds 1.47 s and 3.72 p electrons, of which the p orbital along the axis of Vzz holds 1.19 electrons, and the two across it 1.27 each on average. These counts move charge from anions to cations, so they compare only between sites with like neighbours, and to about 0.03 electron. In our tests an imbalance of under 0.2 electron followed the gradient poorly. In a few test crystals an s electron was worth about −19 mm/s of shift, and a p electron +1."]}, "run_times": {"this_property": ["r²SCAN single point with electric field gradients, 2 runs (12 atoms): 11 s (400 k-points) and 17 s (770 k-points) on 16 vCPUs (AMD EPYC).", "r²SCAN single point (12 atoms, 400 k-points): 15 s on 16 vCPUs (AMD EPYC).", "Together these used 11 vCPU-minutes."]}}